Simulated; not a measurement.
{"formula": "NiFe2O4", "space_group": "Imma", "property": "the optical frequencies, with the atoms that move in each", "method": {"name": "lattice dynamics at Γ, starting from the crystal as relaxed in rev-vdW-DF2", "program": "VASP 6.6.1", "run_in": "rev-vdW-DF2", "as_run": ["VASP calculated the vibrations at Γ from displacements in rev-vdW-DF2, for the relaxed crystal, in its magnetic order."], "in_general": "The harmonic frequencies at the zone centre of the primitive cell are calculated in the ground state's own method and magnetic order, for a metal or an insulator. They leave out the longitudinal shift, anharmonicity and the rest of the zone, so they can't show that a crystal is stable. Against 15 or more crystals' measurements, r²SCAN's and HSE06's highest frequency was typically 2 or 3% off, more if soft. Our DFT code gives the force constants, or VASP the forces on displaced atoms, from which our own scripts take them. The scripts impose the crystal's symmetry and the acoustic sum rule, and find the modes.", "caveats": ["The ground state's runs didn't search the filling of the open d or f shell, so a state of lower energy, perhaps with a gap, may have been missed.", "The real crystal is a cubic inverse spinel, with Ni and Fe mixed on the octahedral sites. This is an ordered model of it, in Imma, whose a and b axes lie at 45° to the cube's."]}, "notes": ["VASP calculated the vibrations at Γ from displacements in rev-vdW-DF2, for the relaxed crystal, in its magnetic order."], "values": {"lowest_optical_vibration_at_Γ_in_cm⁻¹": 102, "highest_vibration_at_Γ_without_the_longitudinal_shift_in_cm⁻¹": 611}, "structure": {"cell": {"a": 5.842, "b": 5.896, "c": 8.233}, "sites": [["Ni", "4a", 0, 0, 0], ["Fe", "4c", 0.25, 0.25, 0.25], ["Fe", "4e", 0, 0.25, 0.6243], ["O", "8h", 0, 0.0109, 0.2478], ["O", "8i", 0.2398, 0.25, 0.0072]], "relaxed_in": "rev-vdW-DF2", "starting_structure": "a calculated one from the Materials Project"}, "notes_on_the_results": {"notes": ["Optical vibrations at Γ in cm⁻¹, each with the element that has the largest share of its kinetic energy: 102 (87% Fe), 114 (96% Fe), 125 (73% Fe), 125 (50% Ni), 152 (68% Ni), 183 (85% Ni), 186 (58% Fe), 191 (77% Fe), 193 (50% Fe), 195 (77% Fe), 200 (75% Fe), 273 (100% O), 281 (71% O), 286 (99% O), 292 (52% Fe), 298 (99% O), 302 (99% O), 302 (100% O), 313 (57% Fe), 316 (82% Fe), 331 (68% Fe), 353 (71% O), 357 (69% O), 367 (87% O), 369 (86% O), 380 (80% O), 400 (90% O), 412 (91% O), 414 (89% O), 429 (98% O), 438 (98% O), 535 (87% O), 547 (84% O), 548 (86% O), 549 (86% O), 549 (86% O), 550 (89% O), 599 (100% O), 611 (96% O).", "Each element's frequency in cm⁻¹, if one of its atoms moved in every primitive cell, all in step, with the other atoms held, as a root mean square over sites and directions: Ni 236, Fe 253 and O 416. The root mean square of all the frequencies at Γ, with the three acoustic ones as zero, is 354 cm⁻¹."]}, "run_times": {"this_calculation": ["VASP, rev-vdW-DF2 forces in one displaced cell for Γ phonons, 20 runs (14 atoms, 576 k-points, spin-polarised): 15 to 68 min each on 16 vCPUs, summing to 13 h."]}}